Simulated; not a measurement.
{"formula": "MoZn13", "space_group": "C2/m", "property": "relaxed structure and formation energy", "method": {"name": "r²SCAN", "program": "dft", "known_error": "On alloys and other crystals with few anions or none in our tests, it missed measured formation enthalpies by 0.05 eV per atom and volumes by 1.5% on average. Its competing phases and elements may have used any of our builds. Put on one zero, their energies agreed within 0.13 meV per atom in nine of ten, but about one magnetic run in fifty ended in another state."}, "notes": ["The hull is built from a list of measured and predicted phases of these elements, in the same method. Most of those were relaxed by a learned potential and then loosely by DFT, which in a few left the potential's cell as it was.", "In our tests the cohesive energies of 22 transition metals missed by 0.4 eV per atom on average, and a compound carries its elements' errors in proportion.", "The states at the Fermi level are averaged over about 0.1 eV.", "A label such as Zn1 counts that element's sites, in the structure's order.", "The formation energy is relative to bcc Mo and hcp Zn.", "Our list of phases has no other structure of this formula, so none was compared."], "structure": {"cell": {"a": 10.56, "b": 7.752, "c": 5.215, "beta": 100.45}, "sites": [["Mo", "2a", 0, 0, 0], ["Zn", "2c", 0, 0, 0.5], ["Zn", "4i", 0.2339, 0, 0.887], ["Zn", "4i", 0.3795, 0, 0.5396], ["Zn", "8j", 0.0743, 0.2898, 0.8038], ["Zn", "8j", 0.1747, 0.1905, 0.303]], "relaxed_in": "r²SCAN", "before_relaxation": {"source": "a calculated one from the Open Quantum Materials Database", "space_group": "C2/m", "cell": {"a": 10.748, "b": 7.692, "c": 5.244, "beta": 100.48}, "sites": [["Mo", "2a", 0, 0, 0], ["Zn", "2c", 0, 0, 0.5], ["Zn", "4i", 0.2265, 0, 0.8693], ["Zn", "4i", 0.3844, 0, 0.5539], ["Zn", "8j", 0.0762, 0.299, 0.817], ["Zn", "8j", 0.176, 0.1837, 0.3082]]}}, "values": {"formation_energy_eV_per_atom": 0.0, "energy_above_hull_meV_per_atom": 22, "cohesive_energy_eV_per_atom": 1.77, "band_gap_eV": 0.0, "states_at_fermi_level_per_eV_per_atom": 0.22, "unenhanced_sommerfeld_coefficient_mJ_per_K2_per_mol_of_atoms": 0.51, "density_g_per_cm3": 7.48, "volume_Å3_per_atom": 14.99, "magnetic_order": "none", "dimensions_of_bonding": 3, "is_polar": false, "nearest_neighbours_Å": {"Zn–Zn": 2.53, "Mo–Zn": 2.61}, "neighbours": {"Mo": "12 Zn (2 at 2.61, 2 at 2.64 and 8 at 2.65 Å) [icosahedron]", "Zn1": "2 Mo at 2.61 Å and 10 Zn (4 at 2.71, 4 at 2.78 and 2 at 2.89 Å) [icosahedron]", "Zn2": "10 Zn at 2.58 to 2.89 Å and 1 Mo at 2.64 Å", "Zn3": "10 Zn at 2.53 to 2.78 Å", "Zn4": "12 Zn at 2.53 to 3.27 Å and 1 Mo at 2.65 Å", "Zn5": "11 Zn at 2.53 to 3.09 Å and 1 Mo at 2.65 Å"}, "lowest_mixture_of_other_formulas": [{"formula": "Zn", "share_of_atoms": 0.714}, {"formula": "MoZn3", "space_group": "Pm-3m", "share_of_atoms": 0.286, "formation_energy_eV_per_atom": -0.078, "structure_is_from": "OQMD"}], "energy_above_that_mixture_meV_per_atom": 22}, "notes_on_the_results": {"notes": ["DFT reaches this structure both by itself and after a learned potential has taken the relaxation's first steps. No distortion of lower symmetry was looked for, except any that an order of spins or orbitals brings, so the crystal may be unstable against one.", "No lower state came from starting with parallel or opposed spins."]}, "run_times": {"relaxation_and_ground_state": ["The learned potential PET-MAD, first guess at the structure, which DFT may not use (14 atoms): 16 s on 4 vCPUs (AMD EPYC).", "r²SCAN single point, 5 runs (14 atoms): from 16 s (50 k-points, spin-polarised) to 32 s (48 k-points, spin-polarised) on 4 vCPUs, summing to 1.8 min.", "r²SCAN single point, 9 runs: from 9 s (14 atoms, 252 k-points, light settings) to 29 s (28 atoms, 126 k-points, spin-polarised, light settings) on 16 vCPUs (AMD EPYC), summing to 2.3 min.", "r²SCAN relaxation, 3 runs (14 atoms): from 9 s (64 k-points, 6 steps) to 27 s (480 k-points, 4 steps) on 16 vCPUs (AMD EPYC), summing to 63 s.", "r²SCAN single point with band energies (14 atoms, 216 k-points, bands at 297 k-points): 23 s on 16 vCPUs (AMD EPYC).", "Together these used 68 vCPU-minutes."]}}